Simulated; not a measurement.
{"formula": "BiAuSe", "space_group": "P3m1", "property": "plasma frequency and Fermi velocity", "method": {"name": "r²SCAN+rVV10", "program": "The DFT code and BoltzTraP2 26.3.1", "known_error": "In our tests on 28 metals, its plasma frequencies missed the measured ones by 13% in the median and were mostly too high, most of all in the magnets Fe and FeSn, at 1.7 and 2.6 times the measured."}, "notes": ["BoltzTraP2 interpolated the bands from 336 irreducible k-points. The sums over the Fermi surface are at 300 K, without spin–orbit coupling. The plasma frequency is Drude's, unscreened. All electrons are taken to have one mean free path λ, which isn't calculated. Correlations that make electrons heavier are left out."], "structure": {"cell": {"a": 4.061, "c": 5.06}, "sites": [["Bi", "1a", 0, 0, 0], ["Au", "1b", "1/3", "2/3", 0.3203], ["Se", "1c", "2/3", "1/3", 0.6032]], "relaxed_in": "r²SCAN+rVV10", "starting_structure": "a calculated one from the Alexandria database"}, "values": {"plasma_frequency_eV": 4.2, "rms_fermi_velocity_1e5_m_per_s": 7.64, "resistivity_times_mean_free_path_1e-16_ohm_m2": 23.2, "lowest_plasma_frequency_eV": 4.1, "highest_plasma_frequency_eV": 4.38, "resistivity_times_mean_free_path_along_best_axis_1e-16_ohm_m2": 20.4, "resistivity_times_mean_free_path_along_worst_axis_1e-16_ohm_m2": 24.9}, "ground_state": {"method": "r²SCAN+rVV10", "program": "dft", "energy_above_hull_meV_per_atom": 93, "magnetic_order": "none"}, "notes_on_the_results": {"notes": ["The plasma frequency is 4.10 eV in the ab plane and 4.38 along c, with a root mean square of 4.20. On their own k-mesh, these sums have 0.28 states per eV and atom at the Fermi level.", "The resistivity times λ is 24.9 × 10⁻¹⁶ Ω m² in the ab plane and 20.4 along c, with a harmonic mean of 23.2."]}, "run_times": {"this_property": ["r²SCAN+rVV10 single point with band energies, 3 runs (3 atoms, 800 k-points): from 9 s (bands at 131 k-points) to 27 s (bands at 320 k-points) on 4 vCPUs, summing to 61 s.", "BoltzTraP2, band interpolation and Boltzmann transport, 2 runs (3 atoms, 3 bands): 7 s (131 irreducible k-points) and 7 s (336 irreducible k-points) on 4 vCPUs (Intel Xeon).", "Together these used 5.0 vCPU-minutes."]}}